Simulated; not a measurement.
{"formula": "NaCrSi2O6", "space_group": "C2/c", "property": "the bulk modulus, at the volume where the RPA's energy is least", "method": {"name": "the RPA on the bulk modulus, starting from the crystal as relaxed in r²SCAN+U (U = 1 eV on Cr)", "program": "VASP 6.6.1; our DFT code", "in_general": "Exact exchange plus correlation in the random-phase approximation (RPA), on r²SCAN's orbitals (usually PBEsol's with Na), at five volumes, without vibrations. The ground state's method gives the curve's shape. Against measurements listed by Goldzak et al. (2022) and Levämäki et al. (2014), it missed on average by 2% for seven simple insulators, 4% for ten nonmagnetic transition metals and 7% for five soft metals. r²SCAN missed by 3, 8 and 6%. VASP gives the exchange and correlation energies, or our DFT code for a soft metal, and the other repeats them only in a separate check. Our own scripts choose the cells, combine and extrapolate the runs, and fit the curve.", "caveats": ["The error is judged from the energies' scatter and their changes with the settings, and from the error of the volume, on which a modulus depends steeply. It leaves out the RPA's own error."]}, "notes": ["VASP calculated the energy by the RPA, with exact exchange, on r²SCAN's orbitals, at 8.61, 9.51, 10.51, 11.62 and 12.84 Å³ per atom. The cell's shape changes as it does under a slight pressure in r²SCAN+U. At each volume, r²SCAN+U relaxed the atoms.", "The exact exchange has a correction for the frozen outer core of Si, from separate runs with and without those shells in the valence.", "The error is judged from the energies' scatter and their changes with the settings, and from the error of the volume, on which a modulus depends steeply. It leaves out the RPA's own error. The calculations went as far as 27 k-points, with reduced cutoffs on the finest mesh."], "structure": {"cell": {"a": 9.593, "b": 8.714, "c": 5.28, "beta": 107.68}, "sites": [["Na", "4e", 0, 0.2006, 0.25], ["Cr", "4e", 0, 0.5924, 0.25], ["Si", "8f", 0.2072, 0.0916, 0.7648], ["O", "8f", 0.114, 0.4201, 0.1375], ["O", "8f", 0.1393, 0.2589, 0.6944], ["O", "8f", 0.1467, 0.0097, 0.9899]], "relaxed_in": "r²SCAN+U (U = 1 eV on Cr)", "starting_structure": "a measured one from the Crystallography Open Database"}, "values": {"bulk_modulus_by_the_RPA_in_GPa": 135}, "notes_on_the_results": {"notes": ["Bulk modulus by the RPA: 135 ± 16 GPa, at zero pressure and without vibrations. That is at 10.48 Å³ per atom, where its energy is least.", "From the same cells r²SCAN+U gives 133 GPa, at its own 10.51 Å³ per atom. The two methods' own moduli differ by no more than the error, so this doesn't settle which is the larger.", "At those volumes the RPA's energy lies 193, 51, 0, 40 and 153 meV per atom above the lowest of them, and r²SCAN+U's figures are 192, 45, 0, 41 and 152.", "It was run with spin, in the magnetic order that it was relaxed in. r²SCAN's orbitals give it up to 2.6 μB on an atom at the smallest volume, and 2.7 at the largest.", "r²SCAN+U's curve is scaled and tilted to fit the RPA's energies, which scatter about it by 5.2 meV per atom. The symmetry is kept, so nothing here tests whether the crystal is stable."], "on_the_method": {"uncertainty_of_the_calculation": {"bulk modulus": "15 GPa"}}}, "run_times": {"this_calculation": ["Our DFT code, r²SCAN+U relaxation in a fixed cell, 9 runs (20 atoms, 175 k-points, spin-polarised): from 18 s (2 steps) to 1.8 min (8 steps) on 16 vCPUs, summing to 5.9 min."]}}